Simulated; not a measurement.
{"formula": "SbSiTe3", "space_group": "R-3", "property": "band gap's change with temperature", "method": {"name": "the non-adiabatic theory of Allen, Heine and Cardona, with r²SCAN's electrons and harmonic phonons from displaced atoms in a supercell", "program": "VASP 6.6.1, with our DFT code for the Born charges, the electronic permittivity and the expansion's effect on the gap; UPET 0.3.1 for the learned potentials; phonopy 4.13.0 to test the phonons; and our own scripts for the force constants, the longest polar waves, Fröhlich's estimate and the expansion", "known_error": "In our tests on tetrahedral group IV, III–V and II–VI semiconductors, 12 slopes near 300 K were typically 12% off measurement, mostly too gentle, and 15 zero-point shifts 40% off (most against the values in Miglio et al., arXiv:2011.12765), mostly too large in size, but other crystals may err far more: in LiH the method missed nearly all of the gap's measured fall from 0 to 300 K."}, "notes": ["Each shift, and each change of the cell, is from the static crystal, whose atoms are at rest. A band edge's shift is positive upward in energy. The edges' wave vectors are the ground state's, and a real or warm crystal may order its valleys otherwise. Excitons, spin–orbit coupling and the phonons' anharmonicity are left out.", "The thermal expansion is by the quasi-harmonic approximation to first order, in the learned potential PET-OMAD, on a structure that the potential relaxed and DFT didn't. Its strains are put on the cell that is given, and DFT gives their effect on the gap.", "That expansion may be far off, as the learned potential that gives it has no dispersion, which layers, chains and molecules need.", "The phonons were calculated in one supercell, of 80 atoms and with one wave vector for its electrons, and interpolated to a mesh of 12×12×12, with a correction for longer polar waves.", "With Sb and Te, spin–orbit coupling can change an edge and its shift.", "The vibrations are calculated without rVV10, in the cell that was relaxed with it.", "In our tests on layered HfS₂ and MoSe₂, the gap's fall from 0 to 300 K at a fixed lattice was a fifth and a half of the measured one (PMC9502516 and PMC8978178), and the expansion made both misses larger.", "Fröhlich's binding, αħω, is what the field of the polar phonons alone would give a carrier at its band edge, and is only for comparison. Its mass is the square of the mean of √m over directions and over the edge's bands, a polar phonon's energy from the edge.", "A band edge's k is in the reciprocal vectors of the cell that is given.", "The remaining notes are on the crystal's structure and ground state.", "Without spin–orbit coupling, a narrow gap in r²SCAN+rVV10 of a compound of Sb, Te, Hg or Tl can be too wide as well as too narrow.", "With spin–orbit coupling a gap in r²SCAN+rVV10 is usually too narrow, so it needn't be nearer the real one than the gap without."], "caution": "Some of these results are doubtful; see the notes after them.", "values": {"slope_at_300_K_meV_per_K": null, "zero_point_shift_meV": null, "shift_at_300_K_meV": null, "change_from_0_to_300_K_meV": null, "band_gap_at_300_K_in_r²SCAN+rVV10_eV": null, "by_vibrations_at_a_fixed_lattice": {"slope_at_300_K_meV_per_K": -0.26, "zero_point_shift_meV": -41, "shift_at_300_K_meV": -101}, "valence_edge_at_a_fixed_lattice": {"at": "a point near k = (0.07, −0.05, 1.5)", "slope_at_300_K_meV_per_K": -0.02, "zero_point_shift_meV": 13, "shift_at_300_K_meV": 9}, "conduction_edge_at_a_fixed_lattice": {"at": "the zone-boundary point k = (0, 0, 1.5)", "slope_at_300_K_meV_per_K": -0.27, "zero_point_shift_meV": -28, "shift_at_300_K_meV": -93}, "frohlich_coupling": {"hole": 0.89, "electron": 0.34}, "frohlich_binding_meV": {"hole": 15, "electron": 6}, "frohlich_mass_m_e": {"hole": 1.0, "electron": 0.15}, "mean_electronic_permittivity": 15.6, "mean_static_permittivity": 32.5, "mean_polar_phonon_meV": 17, "mean_phonon_meV": 17, "rms_displacement_along_one_axis_pm": {"Si": {"0 K": 5.2, "300 K": 11.9}, "Sb": {"0 K": 4.4, "300 K": 13.3}, "Te": {"0 K": 4.3, "300 K": 12.6}}}, "structure": {"cell": {"a": 7.204, "c": 21.642}, "sites": [["Sb", "6c", 0, 0, 0.1666], ["Si", "6c", 0, 0, 0.4468], ["Te", "18f", -0.0001, 0.3321, 0.5904]], "relaxed_in": "r²SCAN+rVV10", "starting_structure": "a calculated one from the Open Quantum Materials Database"}, "ground_state": {"method": "r²SCAN+rVV10", "program": "our DFT code", "energy_above_hull_meV_per_atom": 0, "band_gap_eV": 0.72, "band_gap_with_spin_orbit_eV": 0.5, "magnetic_order": "none"}, "notes_on_the_results": {"notes": ["The expansion changes the volume by +0.23% at 0 K and +1.84% at 300 K, by which temperature it has changed a by +0.71% and c by +0.42%.", "That would move the gap by −11 meV at 0 K and −4 meV at 300 K, with a slope of 0.000 meV/K.", "With that expansion the gap's shifts at 0 and 300 K would be −52 and −106 meV, with a slope of −0.255 meV/K. Those totals are too unsure to be among the values, and the shifts at a fixed lattice aren't those of a real crystal.", "Halving that mesh moves the shifts at 0 and 300 K by 7 and 4 meV, and the slope by 0.01 meV/K.", "The valence edge's shift was taken 0.06 Å⁻¹ from it, at the nearest point that the sums' meshes hold, which makes it less sure.", "A few long sound waves come out imaginary or next to zero from the interpolation, and the imaginary ones are left out.", "In VASP's runs for the vibrations, the gap between the wave vectors of the ground state's edges is 0.73 eV before any shift.", "The modes that slide and bend the layers are therefore rough, and so is the slope, which they feed."]}, "run_times": {"this_property": ["Our DFT code, r²SCAN single point (10 atoms, 5×5×5 k-mesh): 12 s on 4 vCPUs (AMD EPYC).", "Our DFT code, r²SCAN DFPT permittivity and Born charges with their ground state (10 atoms, 5×5×5 k-mesh, further k-points of its own for the field's response): 3.4 min on 4 vCPUs (AMD EPYC 9R45).", "The learned potential PET-OMAD, relaxation, and quasi-harmonic phonons in supercells (10-atom unit cell): 48 s on 4 vCPUs (Intel Xeon).", "Our DFT code, r²SCAN+rVV10 single point, 4 runs (10 atoms, 5×5×5 k-mesh): 16 s each on 4 vCPUs (AMD EPYC), summing to 64 s.", "Our DFT code, r²SCAN+rVV10 single point with band energies, 7 runs (10 atoms, 81 k-points): from 12 s (bands at 1 k-point) to 20 s (bands at 19 k-points) on 4 vCPUs, summing to 2.0 min."]}}